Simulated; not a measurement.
{"series": "Rh(CH2CHCH2)2* + O* → Rh(CH2CHCH2)(CH2CHCH)* + OH*, on the clean faces of conductors", "what_changes": "the face", "about": "These values are gathered from the members' own records, and the series may have further members that aren't given here. A pair of members is compared in the methods that have both. The methods disagree on it if two put it in opposite orders, each by more than any stated margin, and it's otherwise too close to tell if one is within that margin. Signs are counted likewise. A percentage is null where the mean size is within the margin. Agreement between methods doesn't show that they're right.", "quantities": [{"quantity": "the reaction's energy, in eV", "methods_and_checks": ["Plane-wave PAW DFT. rev-vdW-DF2 made the structures and vibrations, from starts that learned potentials proposed, and r²SCAN+rVV10, optB88-vdW and RPBE are single points on those structures. optB88-vdW is close kin to rev-vdW-DF2, so their agreement shows little, and RPBE has no dispersion, so it binds large fragments too weakly. A star marks what is adsorbed. Each fragment is alone in its cell on a clean face, where a film that grows is crowded and rough. Energies are electronic, with no zero-point energy unless they say so. Against 9 binding energies of H, O and small molecules on Ru, Rh and Ir, derived from measurements, the mean absolute error was 0.33 eV (29% of the mean size) in rev-vdW-DF2, 0.49 (43%) in r²SCAN+rVV10, 0.33 (29%) in optB88-vdW and 0.29 (25%) in RPBE. In rev-vdW-DF2, all of them were too strong. RPBE's error is mostly that of NH₃ and two alkanes, which it binds too weakly or not at all. In rev-vdW-DF2, 7 differences between them of over 0.2 eV (0.61 on average) were 25% off, and 100% had the right sign. So rev-vdW-DF2 missed our pass mark (0.2 eV and 25%, with differences under 50% off and 85% right in sign). Trends between faces are barely tested. No measured case had a halogen, a precursor or a large ligand, or was on Mo or a compound. In all 26 whole reactions that were checked against tabulated enthalpies (of metal halides, carbonyls and RuO₄), all four methods put the way from the gaseous precursor to the film too far uphill, by a mean 1.6 to 1.9 eV a molecule (47% to 57% of the mean size). Their spread doesn't show this error, and how it's shared among the steps is unknown."], "members": [{"member": "Rh(100)", "rev-vdW-DF2": -0.23, "r²SCAN+rVV10": -0.18, "optB88-vdW": -0.27, "RPBE": -0.26}, {"member": "Rh(111)", "rev-vdW-DF2": -0.21, "r²SCAN+rVV10": -0.34, "optB88-vdW": -0.15, "RPBE": -0.05}, {"member": "Rh(211)", "rev-vdW-DF2": -0.37, "r²SCAN+rVV10": -0.45, "optB88-vdW": -0.25, "RPBE": -0.24}], "agreement": {"margin": 0.05, "all methods but RPBE": {"on_each_member's_sign": {"agree": 3, "disagree": 0}, "on_each_pair's_order": {"agree": 1, "disagree": 1, "too_close_to_tell": 1}}, "all methods": {"on_each_member's_sign": {"agree": 2, "disagree": 0, "too_close_to_tell": 1}, "on_each_pair's_order": {"agree": 1, "disagree": 1, "too_close_to_tell": 1}}, "r²SCAN+rVV10 against rev-vdW-DF2": {"on_each_member's_sign": {"agree": 3, "disagree": 0}, "on_each_pair's_order": {"agree": 2, "disagree": 0, "too_close_to_tell": 1}, "mean_difference": -0.0533, "mean_absolute_difference_as_percent_of_the_mean_size": 32.1, "mean_absolute_difference_in_changes_between_members_as_percent_of_their_mean_size": 112.5}, "optB88-vdW against rev-vdW-DF2": {"on_each_member's_sign": {"agree": 3, "disagree": 0}, "on_each_pair's_order": {"agree": 1, "disagree": 0, "too_close_to_tell": 2}, "mean_difference": 0.0467, "mean_absolute_difference_as_percent_of_the_mean_size": 27.2, "mean_absolute_difference_in_changes_between_members_as_percent_of_their_mean_size": 100.0}, "RPBE against rev-vdW-DF2": {"on_each_member's_sign": {"agree": 2, "disagree": 0, "too_close_to_tell": 1}, "on_each_pair's_order": {"agree": 1, "disagree": 0, "too_close_to_tell": 2}, "mean_difference": 0.0867, "mean_absolute_difference_as_percent_of_the_mean_size": 39.5, "mean_absolute_difference_in_changes_between_members_as_percent_of_their_mean_size": 118.7}}}, {"quantity": "the barrier, as the rise from the reactants to the highest of them, the top and the products, in eV", "methods_and_checks": ["Plane-wave PAW DFT. rev-vdW-DF2 made the structures and vibrations, from starts that learned potentials proposed, and r²SCAN+rVV10, optB88-vdW and RPBE are single points on those structures. optB88-vdW is close kin to rev-vdW-DF2, so their agreement shows little, and RPBE has no dispersion, so it binds large fragments too weakly. A star marks what is adsorbed. Each fragment is alone in its cell on a clean face, where a film that grows is crowded and rough. Energies are electronic, with no zero-point energy unless they say so. Against 15 barriers of small molecules on Ru, Rh, Ir and NiAl, derived from measurements (three are those of functionals that match molecular beams, one of them RPBE), the mean absolute error was 0.41 eV (46% of the mean size) in rev-vdW-DF2, 0.50 (55%) in r²SCAN+rVV10, 0.35 (39%) in optB88-vdW and 0.16 (18%) in RPBE. On average rev-vdW-DF2 put the 7 from the gas 0.56 eV (77%) too low, the 5 splittings on the surface 0.29 eV (31%) too low and the 3 recombinations 0.28 eV (22%) too high. In rev-vdW-DF2, 29 differences between them of over 0.2 eV (0.87 on average) were 58% off, and 86% had the right sign. So rev-vdW-DF2 missed our pass mark (0.2 eV and 25%, with differences under 50% off and 85% right in sign). RPBE met it. Trends between faces are barely tested. No measured case had a halogen, a precursor or a large ligand, or was on Mo or a silicide. In all 26 whole reactions that were checked against tabulated enthalpies (of metal halides, carbonyls and RuO₄), all four methods put the way from the gaseous precursor to the film too far uphill, by a mean 1.6 to 1.9 eV a molecule (47% to 57% of the mean size). Their spread doesn't show this error, and how it's shared among the steps is unknown."], "members": [{"member": "Rh(100)", "rev-vdW-DF2": 0.91, "r²SCAN+rVV10": 1.04, "optB88-vdW": 0.93, "RPBE": 0.82}, {"member": "Rh(111)", "rev-vdW-DF2": 1.46, "r²SCAN+rVV10": 1.58, "optB88-vdW": 1.53, "RPBE": 1.52}, {"member": "Rh(211)", "rev-vdW-DF2": 1.4, "r²SCAN+rVV10": 1.45, "optB88-vdW": 1.44, "RPBE": 1.45}], "agreement": {"margin": 0.05, "all methods but RPBE": {"on_each_member's_sign": {"agree": 3, "disagree": 0}, "on_each_pair's_order": {"agree": 3, "disagree": 0}}, "all methods": {"on_each_member's_sign": {"agree": 3, "disagree": 0}, "on_each_pair's_order": {"agree": 3, "disagree": 0}}, "r²SCAN+rVV10 against rev-vdW-DF2": {"on_each_member's_sign": {"agree": 3, "disagree": 0}, "on_each_pair's_order": {"agree": 3, "disagree": 0}, "mean_difference": 0.1, "mean_absolute_difference_as_percent_of_the_mean_size": 8.0, "mean_absolute_difference_in_changes_between_members_as_percent_of_their_mean_size": 14.5}, "optB88-vdW against rev-vdW-DF2": {"on_each_member's_sign": {"agree": 3, "disagree": 0}, "on_each_pair's_order": {"agree": 3, "disagree": 0}, "mean_difference": 0.0433, "mean_absolute_difference_as_percent_of_the_mean_size": 3.4, "mean_absolute_difference_in_changes_between_members_as_percent_of_their_mean_size": 9.1}, "RPBE against rev-vdW-DF2": {"on_each_member's_sign": {"agree": 3, "disagree": 0}, "on_each_pair's_order": {"agree": 3, "disagree": 0}, "mean_difference": 0.00667, "mean_absolute_difference_as_percent_of_the_mean_size": 5.3, "mean_absolute_difference_in_changes_between_members_as_percent_of_their_mean_size": 27.3}}}]}